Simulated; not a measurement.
{"formula": "Ba3CaNb2O9", "space_group": "P-3m1", "property": "point defect", "of": {"defect": "Ba vacancy", "site": ["Ba", "2d", "1/3", "2/3", 0.3271]}, "method": {"name": "r²SCAN supercell at one k-point, searched from several starting structures in PBEsol, corrected for its size, and set against HSE06's band edges", "program": "VASP 6.6.1, with our DFT code for the band edges and the permittivity, and pydefect 0.10.1 for the correction"}, "notes": ["The remaining notes are on the crystal's structure and ground state.", "In a wide-gap oxide of Ti, V, Nb, Ta, Mo or W, the gap in r²SCAN is typically 0 to 15% below the measured edge of absorption, by our tests."], "caution": "Some of these results are doubtful; see the notes after them.", "values": {"stable_charges": null, "transition_levels": null, "formation_energy_with_fermi_level_at_valence_band_top_eV": null, "formation_energy_with_fermi_level_in_mid_gap_eV": null}, "structure": {"cell": {"a": 5.913, "c": 7.303}, "sites": [["Ba", "1a", 0, 0, 0], ["Ba", "2d", "1/3", "2/3", 0.3271], ["Ca", "1b", 0, 0, 0.5], ["Nb", "2d", "1/3", "2/3", 0.8295], ["O", "3e", 0.5, 0, 0], ["O", "6i", 0.177, 0.823, 0.6867]], "relaxed_in": "r²SCAN", "starting_structure": "a calculated one from the Materials Project"}, "ground_state": {"method": "r²SCAN", "program": "our DFT code", "energy_above_hull_meV_per_atom": 0, "magnetic_order": "none"}, "notes_on_the_results": {"notes": ["Charges from +2 to −2 were calculated, in a supercell of 90 atoms whose images lie 10.2 Å apart. There, at one mean-value k-point, away from Γ, VASP relaxed 34 defect structures with PBEsol, and then, with r²SCAN, the best at each charge that the defect held. A relaxation stops, often at its first step in the second functional, once it is predicted to gain under 4 meV more in the first or 8 meV in the second, and that gain is counted. One that runs out of steps may have up to 50 meV left. The size correction (after Kumagai and Oba) uses a static permittivity of 36 to 102 by axis. Of two sites it is on the one that is lowest at a charge of −2, by 0.66 eV in PBEsol. Its other charges were started only there, and on another site its levels may differ.", "The band edges are HSE06's, by our DFT code, 4.3 eV apart. Aligned by the mean electrostatic potential, HSE06's valence-band top lies 0.72 eV below r²SCAN's, and its conduction-band bottom 0.32 eV above r²SCAN's, whose gap is 3.26 eV with the supercell's settings. Unless it is said below, a deep level stays put while those edges move, so its depth changes by that edge's shift.", "The defect's levels aren't settled, since at a charge of 0 a run didn't finish or didn't settle.", "The study goes on without counting those runs of the defect, so none of the numbers below is settled. Started from the distortion around one of the defect's states, the perfect supercell falls by 0.18 eV in PBEsol, and each state's energy may hold a gain of that kind. As the Fermi level rises through the gap, the defect's charge goes from +2 to −2. (+2/−2) isn't settled: at a charge of +1, its electron might trap itself in so polar a crystal, and no distortion that would trap it was calculated. Whatever that state's energy, the charges +2 and 0 cross 0.87 eV above the valence-band top and 3.43 eV below the conduction-band bottom. The charge of +2 may not be stable at all, since the state at a charge of −1 may lie lower. The charge of −2 may not be stable at all, since the state at a charge of +1 may lie lower.", "At a charge of −2, its 12 nearest O (at first 2.94 to 3.08 Å away) move about 0.15 Å outwards. At a charge of +2, its 12 nearest O (at first 2.94 to 3.08 Å away) move by up to 0.3 Å outwards and 0.6 Å inwards, and 4 atoms have between them formed 2 O–O bonds of 1.49 Å.", "Formation energy, not settled: 0.53 eV with the Fermi level in mid-gap (1.36 eV at the valence-band top and −3.77 eV at the conduction-band bottom), under the conditions of growth that favour the defect most, with a chemical potential, counted from the element at 0 K, of −5.67 eV for Ba, in equilibrium with O₂ gas at 1000 K and 1 bar, solid Ba₅Nb₄O₁₅ from the Materials Project and solid Ca₂Nb₂O₇ from the Materials Project. Under the conditions that favour it least, it costs 5.29 eV more. Where the energy is below zero, the defect would form until it had moved the Fermi level.", "At a charge of +2 and 0 at least one starting structure didn't settle, or rearranged the whole cell, and is left out. At a charge of 0 or above, the vacancy's holes can bond the anions around it in many ways. So further starting structures brought those anions together, or moved one towards the empty site. The most promising new structures, if any, were also relaxed in r²SCAN, and count where it finds them clearly lower. A still lower one isn't ruled out. Not every starting structure settled in the search for a distortion that traps a hole at a charge of −2, so a lower state at a charge of −1 may have been missed.", "These further numbers aren't settled. At a charge of −1 the search for a trapped hole found one that is bound by 0.97 eV, but without the hole that structure relaxes in PBEsol to 0.13 eV below the counted one at −2. The distortion that traps the hole costs 1.58 eV, so that its light would peak at 1.75 eV. With a calculated band mass of 0.77 free-electron masses, a hydrogen-like model would bind the electron at a charge of +1 by under 0.01 eV. With a calculated band mass of 1.8 free-electron masses, a hydrogen-like model would bind the hole at a charge of −1 by roughly 0.018 eV."], "on_the_method": {"known_error": "This sort of defect wasn't checked systematically, but donors' levels deeper than 0.1 eV were 0.4 eV from measured ones on average, and anion vacancies' 0.6 eV; formation energies were 0.5 eV off for Schottky and Frenkel pairs, nearly all in halides, and a like calculation of neutral oxygen vacancies was 0.8 eV off."}}, "run_times": {"this_property": ["Our DFT code, r²SCAN single point (15 atoms, 4×4×4 k-mesh): 28 s on 4 vCPUs (AMD EPYC 7R43).", "Our DFT code, HSE06 single point with band energies (15 atoms, 36 k-points, bands at 1 k-point): 41 s on 16 vCPUs (Intel Xeon).", "Our DFT code, r²SCAN single point with band energies (15 atoms, 100 k-points, bands at 4 k-points): 19 s on 4 vCPUs (Intel Xeon Platinum 8259CL).", "Our DFT code, r²SCAN DFPT Γ-point phonons, permittivity and Born charges with their ground state (15 atoms, 4×4×4 k-mesh, further k-points of its own for the field's response): 33 s on 16 vCPUs (AMD EPYC).", "pydefect, finite-size charge corrections, 31 runs: 2 to 6 s each on 4 vCPUs, summing to 99 s.", "Its runs, timed or not, include those on the perfect crystal, and any on an element, but not those behind its hull of competing phases."]}}